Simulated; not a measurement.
{"material": "amorphous Ta₀.₆Al₀.₄O₂.₁ on GaN", "family": "amorphous insulators on GaN and silicon carbide", "design": {"channel": "GaN", "host": "Ta", "guest": "Al", "share": 0.4, "nitrogen": 0}, "what": "one cell of amorphous Ta₀.₆Al₀.₄O₂.₁", "formula": "Al14Ta20O71", "method": "Quenched from the melt with the learned potential PET-MAD, which also gave the vibrations, and relaxed with its cell in r²SCAN (our DFT code). The gap with vibrations is from one snapshot, so its difference from the gap at rest is noisy. A gap is at Γ. It passes over one filled level for every 20 anions, and up to as many empty ones that are spread over fewer than ten atoms. The optical permittivity is from r²SCAN in VASP.", "check_against_measurements": {"summary": "Barriers for holes were compared with 18 photoemission values from three groups, mostly of simple oxides on GaN. A change of insulator within one group's values was 0.63 eV off, against 1.03 eV for predicting no change, but among the metal oxides alone it was hardly better than predicting no change. Barriers for electrons failed the same check (1.6 eV off, no better than no change), and oxynitrides, the interface's own dipole and the other properties are unchecked.", "properties": {"barrier for holes": {"bar": "missed, with an error in a change of 0.63 eV, where 0.5 was allowed and predicting no change gives 1.03", "least_change_taken_as_resolved": "0.65 eV"}}, "failed": {"barrier for electrons": "an error in a change of 1.63 eV, against a bar of 0.50 and 1.60 for predicting no change"}}, "known_limit": "Against 12 measured cases on GaN and SiC, ten of this method's conduction edges were within about 0.8 eV, as often high as low. MgO's was about 3 eV too low, and that of an oxide of Al and Ti 1.5 eV too high. So a change in the barrier for electrons between insulators was no better than predicting none.", "caveats": ["By our own rule, a cell is partly crystallised if its cations' strongest Bragg peak is over half a perfect crystal's. Glassy ones have 0.15 to 0.4 of it, and some lie between.", "The hybrid's gaps of these glasses can miss those of real films by about 2 eV either way. Silica's is 9.9 eV against a measured 8.9 (Afanas'ev and Stesmans, 2000), and MgO's barriers on GaN are 2.3 eV for holes and 0.1 for electrons, against a measured 1.2 and 2.8 (Supardan and colleagues, 2019)."], "quench_ps": 13.8, "partly_crystallised": false, "density_g_cm3": 5.338, "optical_permittivity_zz": 3.161, "gap_ev": {"r2scan": 3.979, "hse06": 5.099, "dielectric_dependent_pbe0": 6.511, "dielectric_dependent_pbe0_with_vibrations": 6.519}, "cations": {"Al": {"anions_around": 4.0, "median_bond_angstrom": 1.768}, "Ta": {"anions_around": 5.25, "median_bond_angstrom": 1.922}}, "largest_force_left_ev_angstrom": 0.055, "structure_from_learned_potential": {"lattice_angstrom": [[11.613, 0.0, 0.0], [0.0, 11.613, 0.0], [0.0, 0.0, 11.613]], "sites_fractional": [["O", 0.0586, 0.1636, 0.9221], ["Al", 0.6409, 0.1361, 0.7155], ["Ta", 0.0097, 0.0535, 0.0222], ["O", 0.5197, 0.718, 0.58], ["Al", 0.9702, 0.8549, 0.5184], ["O", 0.4624, 0.0781, 0.2376], ["O", 0.3273, 0.8418, 0.0593], ["Al", 0.5148, 0.6227, 0.6995], ["O", 0.9704, 0.7013, 0.8542], ["O", 0.3558, 0.3789, 0.5161], ["Ta", 0.0665, 0.4891, 0.5517], ["O", 0.2339, 0.2675, 0.7745], ["O", 0.2798, 0.2543, 0.2955], ["Ta", 0.8224, 0.5923, 0.4767], ["O", 0.4999, 0.2244, 0.4044], ["O", 0.6783, 0.9896, 0.2328], ["O", 0.5313, 0.8341, 0.9787], ["O", 0.6642, 0.4916, 0.1185], ["O", 0.9417, 0.7722, 0.0961], ["Ta", 0.3929, 0.3648, 0.3616], ["O", 0.6181, 0.7043, 0.1954], ["O", 0.7395, 0.5082, 0.5946], ["Ta", 0.8531, 0.3174, 0.3502], ["O", 0.4262, 0.2499, 0.9463], ["O", 0.8257, 0.8316, 0.2869], ["O", 0.5329, 0.4687, 0.682], ["O", 0.6276, 0.8824, 0.4517], ["O", 0.167, 0.9493, 0.5241], ["O", 0.721, 0.4504, 0.8567], ["O", 0.1394, 0.3544, 0.5861], ["O", 0.2128, 0.6541, 0.9747], ["Ta", 0.8744, 0.7955, 0.9402], ["Ta", 0.466, 0.7436, 0.1081], ["Ta", 0.5684, 0.1962, 0.236], ["O", 0.3033, 0.0971, 0.0858], ["O", 0.7745, 0.0676, 0.718], ["O", 0.9195, 0.9907, 0.5498], ["O", 0.9544, 0.9379, 0.9198], ["Ta", 0.6542, 0.5689, 0.9553], ["O", 0.7216, 0.2381, 0.2846], ["Ta", 0.2184, 0.2134, 0.1516], ["O", 0.8873, 0.2075, 0.4635], ["O", 0.1736, 0.0318, 0.7597], ["O", 0.2163, 0.3189, 0.0343], ["O", 0.9356, 0.443, 0.4639], ["O", 0.5533, 0.0706, 0.6098], ["Ta", 0.8763, 0.1313, 0.6097], ["Al", 0.0173, 0.6792, 0.7156], ["O", 0.4911, 0.8515, 0.2471], ["O", 0.8712, 0.0947, 0.0866], ["Ta", 0.243, 0.6325, 0.3115], ["Al", 0.1175, 0.1694, 0.7828], ["O", 0.3259, 0.1623, 0.5813], ["O", 0.4829, 0.3215, 0.2043], ["Ta", 0.5108, 0.8782, 0.58], ["Ta", 0.6336, 0.8999, 0.8762], ["O", 0.1449, 0.5771, 0.4495], ["Al", 0.5579, 0.1927, 0.933], ["O", 0.9113, 0.6144, 0.3201], ["O", 0.2605, 0.9487, 0.2751], ["Ta", 0.2019, 0.9027, 0.6774], ["Ta", 0.6402, 0.5461, 0.2686], ["O", 0.091, 0.1137, 0.1606], ["O", 0.9624, 0.3151, 0.2475], ["O", 0.3575, 0.8835, 0.648], ["Ta", 0.6639, 0.8414, 0.3032], ["Al", 0.1897, 0.8821, 0.3944], ["O", 0.5022, 0.6127, 0.0207], ["O", 0.0409, 0.8419, 0.3756], ["Al", 0.4493, 0.1238, 0.5131], ["O", 0.2839, 0.4746, 0.3062], ["O", 0.3108, 0.4601, 0.8618], ["Ta", 0.2541, 0.6009, 0.8277], ["Al", 0.2035, 0.804, 0.9682], ["O", 0.5763, 0.8786, 0.725], ["Al", 0.7322, 0.0425, 0.1011], ["Al", 0.2746, 0.2924, 0.6195], ["Al", 0.2552, 0.9609, 0.1232], ["O", 0.1215, 0.6862, 0.2243], ["O", 0.5917, 0.059, 0.8606], ["O", 0.2777, 0.7592, 0.4053], ["O", 0.6273, 0.1571, 0.0717], ["Al", 0.3036, 0.3169, 0.9065], ["O", 0.5109, 0.4904, 0.3416], ["O", 0.7402, 0.9244, 0.0072], ["Ta", 0.9627, 0.7462, 0.254], ["O", 0.7658, 0.6705, 0.994], ["O", 0.8651, 0.7445, 0.5093], ["O", 0.1358, 0.5766, 0.7108], ["O", 0.9448, 0.5831, 0.6229], ["Al", 0.411, 0.9616, 0.31], ["O", 0.1989, 0.7998, 0.8155], ["O", 0.9989, 0.1869, 0.6921], ["O", 0.7541, 0.4615, 0.3519], ["O", 0.0554, 0.8039, 0.6389], ["O", 0.3799, 0.6589, 0.7557], ["O", 0.6051, 0.6426, 0.8203], ["O", 0.1323, 0.9222, 0.0423], ["Ta", 0.674, 0.3991, 0.7064], ["O", 0.4249, 0.98, 0.4561], ["O", 0.6101, 0.2613, 0.8024], ["O", 0.6934, 0.663, 0.3876], ["O", 0.7675, 0.8216, 0.8198], ["O", 0.3624, 0.661, 0.2027], ["O", 0.729, 0.2622, 0.6275]]}, "structure_after_r2scan": {"lattice_angstrom": [[12.057, -0.02, 0.095], [-0.02, 12.052, 0.135], [0.095, 0.135, 10.989]], "sites_fractional": [["O", 0.0679, 0.1444, 0.9296], ["Al", 0.6573, 0.1866, 0.6716], ["Ta", 0.0151, 0.0377, 0.0348], ["O", 0.5042, 0.7146, 0.5742], ["Al", 0.9743, 0.8444, 0.5113], ["O", 0.4682, 0.0882, 0.2322], ["O", 0.323, 0.8286, 0.044], ["Al", 0.5025, 0.6259, 0.7039], ["O", 0.9533, 0.7101, 0.8425], ["O", 0.345, 0.3756, 0.5158], ["Ta", 0.0599, 0.4793, 0.5598], ["O", 0.2448, 0.2471, 0.7754], ["O", 0.2875, 0.2555, 0.2884], ["Ta", 0.8298, 0.5957, 0.4827], ["O", 0.4877, 0.232, 0.4037], ["O", 0.6826, 0.9851, 0.24], ["O", 0.5342, 0.8437, 0.9837], ["O", 0.6642, 0.5091, 0.1275], ["O", 0.945, 0.7686, 0.0858], ["Ta", 0.3899, 0.3703, 0.3538], ["O", 0.6071, 0.7075, 0.2064], ["O", 0.7411, 0.5353, 0.6152], ["Ta", 0.831, 0.3256, 0.3695], ["O", 0.4418, 0.2503, 0.9409], ["O", 0.8231, 0.8218, 0.2773], ["O", 0.5235, 0.4814, 0.6815], ["O", 0.6279, 0.8754, 0.4583], ["O", 0.1762, 0.948, 0.5201], ["O", 0.7062, 0.4664, 0.8703], ["O", 0.1324, 0.3493, 0.5963], ["O", 0.2071, 0.6379, 0.9863], ["Ta", 0.8656, 0.8066, 0.928], ["Ta", 0.463, 0.7497, 0.1118], ["Ta", 0.5663, 0.2079, 0.2406], ["O", 0.3075, 0.0767, 0.0719], ["O", 0.7841, 0.1165, 0.6914], ["O", 0.9231, 0.9728, 0.5405], ["O", 0.9571, 0.9385, 0.9185], ["Ta", 0.6514, 0.5876, 0.9605], ["O", 0.7064, 0.2414, 0.312], ["Ta", 0.2309, 0.1893, 0.1499], ["O", 0.9007, 0.2101, 0.4681], ["O", 0.1922, 0.0084, 0.7777], ["O", 0.2236, 0.2939, 0.0292], ["O", 0.9254, 0.44, 0.4794], ["O", 0.5526, 0.111, 0.6126], ["Ta", 0.912, 0.1128, 0.5991], ["Al", 0.0309, 0.6786, 0.7163], ["O", 0.4951, 0.8605, 0.2454], ["O", 0.8805, 0.079, 0.1014], ["Ta", 0.2331, 0.6276, 0.3098], ["Al", 0.1408, 0.1434, 0.7898], ["O", 0.3109, 0.1577, 0.5647], ["O", 0.4899, 0.3306, 0.1964], ["Ta", 0.5025, 0.8673, 0.5768], ["Ta", 0.6338, 0.9156, 0.8778], ["O", 0.1374, 0.5555, 0.4437], ["Al", 0.5722, 0.1976, 0.9302], ["O", 0.9112, 0.6106, 0.3158], ["O", 0.2756, 0.9392, 0.2726], ["Ta", 0.2039, 0.8902, 0.6781], ["Ta", 0.6355, 0.554, 0.2852], ["O", 0.1024, 0.1017, 0.1735], ["O", 0.9153, 0.334, 0.2423], ["O", 0.3532, 0.8677, 0.6518], ["Ta", 0.6671, 0.8386, 0.3019], ["Al", 0.1899, 0.874, 0.3883], ["O", 0.5005, 0.6229, 0.0263], ["O", 0.0439, 0.8439, 0.3627], ["Al", 0.4429, 0.1289, 0.5176], ["O", 0.2888, 0.4782, 0.2931], ["O", 0.3039, 0.4451, 0.8612], ["Ta", 0.2496, 0.5833, 0.8351], ["Al", 0.1934, 0.7837, 0.9755], ["O", 0.5691, 0.8909, 0.7195], ["Al", 0.7383, 0.0467, 0.1057], ["Al", 0.2636, 0.2826, 0.6111], ["Al", 0.2609, 0.9453, 0.1116], ["O", 0.1168, 0.6823, 0.2196], ["O", 0.5986, 0.0632, 0.8739], ["O", 0.2535, 0.7454, 0.4163], ["O", 0.6436, 0.1648, 0.0769], ["Al", 0.3168, 0.3041, 0.9021], ["O", 0.5075, 0.491, 0.3513], ["O", 0.7423, 0.9302, 0.0096], ["Ta", 0.9601, 0.7435, 0.2505], ["O", 0.7571, 0.6921, 0.9914], ["O", 0.8721, 0.744, 0.5031], ["O", 0.1318, 0.5662, 0.7164], ["O", 0.9528, 0.5891, 0.6222], ["Al", 0.4198, 0.9704, 0.3046], ["O", 0.1803, 0.7757, 0.8142], ["O", 0.0346, 0.1514, 0.6851], ["O", 0.7459, 0.4692, 0.3702], ["O", 0.0653, 0.796, 0.6257], ["O", 0.371, 0.6498, 0.766], ["O", 0.599, 0.6547, 0.8155], ["O", 0.1319, 0.9062, 0.0513], ["Ta", 0.6615, 0.4228, 0.7073], ["O", 0.435, 0.9849, 0.4604], ["O", 0.6328, 0.2715, 0.802], ["O", 0.6994, 0.6655, 0.397], ["O", 0.7657, 0.8481, 0.804], ["O", 0.3581, 0.6754, 0.2136], ["O", 0.6973, 0.3138, 0.5905]]}, "run_times": ["r²SCAN and HSE06 on the channel's crystal in our DFT code (4 atoms): 11 s on 16 vCPUs (Intel Xeon).", "melt, quench and vibrations of the glass with PET-MAD, 6 runs (105 atoms): 1,544 to 1,998 s each on 4 vCPUs (AMD EPYC, Intel Xeon).", "r²SCAN relaxation of the glass in our DFT code, 6 runs (105 atoms): 143 to 488 s each on 16 vCPUs (AMD EPYC).", "levels of the glass in our DFT code, once with HSE06 and twice with dielectric-dependent PBE0, 6 runs (105 atoms): 181 to 343 s each on 16 vCPUs (AMD EPYC).", "melt and quench of the insulator on the channel with PET-MAD, 10 runs (289 atoms): 685 to 1,797 s each on 16 vCPUs (AMD EPYC, Intel Xeon).", "r²SCAN relaxation of the stack in our DFT code, 10 runs (379 atoms): 431 to 645 s each on 16 vCPUs (AMD EPYC, Intel Xeon)."]}